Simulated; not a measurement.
{"formula": "GaN", "space_group": "P6_3mc", "property": "point defect", "of": {"defect": "Cr on Ga's site"}, "method": {"name": "r²SCAN supercell at one k-point, searched from several starting structures in PBEsol, corrected for its size, and set against HSE06's band edges, with the energies of the states that are stable or nearly so from a larger supercell of 140 atoms", "program": "VASP 6.6.1, with our DFT code for the band edges and the permittivity, and pydefect 0.10.1 for the correction", "known_error": "Twenty-nine levels of Ti to Cu, nearly all in tetrahedral semiconductors, were 0.2 eV from measured ones on average, but both in gaps of over 3.5 eV were 0.8 too high; formation energies were 0.5 eV off for Schottky and Frenkel pairs, nearly all in halides, and a like calculation of neutral oxygen vacancies was 0.8 eV off; those tests had no larger supercell."}, "notes": ["Charges from +3 to −3 were calculated, in a supercell of 72 atoms whose images lie 9.5 Å apart. There, at one mean-value k-point, away from Γ, VASP relaxed 37 defect structures with PBEsol, and then, with r²SCAN, the best at each charge that the defect held. A relaxation stops, often at its first step in the second functional, once it is predicted to gain under 4 meV more in the first or 8 meV in the second, and that gain is counted. One that runs out of steps may have up to 50 meV left. The size correction (after Kumagai and Oba) uses a static permittivity of 9.6 to 10.6 by axis.", "The remaining notes are on the crystal's structure and ground state.", "The gap in r²SCAN is typically 20 to 30% too narrow, by our tests."], "caution": "Some of these results are doubtful; see the notes after them.", "structure": {"cell": {"a": 3.183, "c": 5.183}, "sites": [["Ga", "2b", "1/3", "2/3", 0], ["N", "2b", "1/3", "2/3", 0.3768]], "relaxed_in": "r²SCAN", "starting_structure": "a calculated one from the Materials Project"}, "values": {"host_band_gap_eV": 3.2, "stable_charges": [3, 2, 1, 0], "transition_levels": [{"charges": "+3/+2", "above_valence_band_eV": 0.03, "below_conduction_band_eV": 3.16}, {"charges": "+2/+1", "above_valence_band_eV": 0.29, "below_conduction_band_eV": 2.91}, {"charges": "+1/0", "above_valence_band_eV": 2.37, "below_conduction_band_eV": 0.83}], "formation_energy_with_fermi_level_at_valence_band_top_eV": {"+3": -0.97, "+2": -0.94, "+1": -0.65, "0": 1.72, "-1": 5.0}, "formation_energy_with_fermi_level_in_mid_gap_eV": 0.95, "growth_for_these_energies": {"favours_the_defect": "most", "chemical_potentials_from_elements_at_0_K_eV": {"Cr": -0.69, "Ga": -0.28}, "in_equilibrium_with": ["solid CrN from the Materials Project"]}, "unpaired_electrons": {"+3": 0, "+2": 1, "+1": 2, "0": 3}, "capture_of_a_carrier": {"charge_before": 0, "captures": "hole", "zero_phonon_line_eV": 2.37, "relaxation_energy_eV": 0.59, "mean_phonon_energy_meV": 75, "huang_rhys_factor": 7.9, "classical_barrier_to_nonradiative_capture_eV": 1.33, "emission_peak_if_radiative_eV": 1.78, "emission_width_at_300_K_eV": 0.52}}, "ground_state": {"method": "r²SCAN", "program": "our DFT code", "energy_above_hull_meV_per_atom": 0, "magnetic_order": "none"}, "notes_on_the_results": {"notes": ["Aligned by the mean electrostatic potential, HSE06's valence-band top lies 0.56 eV below r²SCAN's, and its conduction-band bottom 0.30 eV above r²SCAN's, whose gap is 2.34 eV with the supercell's settings. Unless it is said below, a deep level stays put while those edges move, so its depth changes by that edge's shift.", "With r²SCAN, VASP also relaxed the states that are stable or nearly so in a larger supercell, of 140 atoms whose images lie 12.2 Å apart, and corrected them likewise. That changed their energies by −0.07 eV at +3, +0.07 eV at +2, +0.07 eV at +1, +0.09 eV at 0 and −0.07 eV at −1. The results include those changes, while the structures, the relaxation that follows a capture and any other state's energy are the first cell's. Counting from the valence-band top, the first cell alone gave (+2/+1) at 0.29 eV; (+1/0) at 2.35 eV.", "No negative state was found to be stable in the gap (though the crossing (0/−1) lies only 0.08 eV inside the conduction band).", "At a charge of +3, it has 4 N at 1.76 to 1.78 Å, where Ga had 4 N at 1.95 Å. At a charge of +2, with one unpaired electron and 80% of the atoms' spin on one Cr, it has 4 N at 1.82 Å, where Ga had 4 N at 1.95 Å. At a charge of +1, with two unpaired electrons and 88% of the atoms' spin on one Cr, it has 4 N at 1.88 Å, where Ga had 4 N at 1.95 Å. At a charge of 0, with three unpaired electrons and 93% of the atoms' spin on one Cr, it has 4 N at 1.96 Å, where Ga had 4 N at 1.95 Å.", "At a charge of 0 the defect can capture a hole from the valence-band top, which frees 2.37 eV. The atoms then move, by 1.1 amu^½ Å in mass-weighted distance, and give 0.59 eV to phonons, so the emission peaks at 1.78 eV. Of that relaxation, 0.17 eV is the correction for the cell's size, mostly for the ions' polarisation beyond it. The motion and its forces are only those within the cell. By the forces that set off that motion, the phonons' mean energy is 75 meV, and so the Huang–Rhys factor is 7.9. That makes the band 0.50 eV wide at half its height in the cold, and 0.52 eV at 300 K. The two states' parabolas cross 1.3 eV up, which is the classical barrier to capture without light. Any error in HSE06's gap passes into these energies. Stiff modes rule the phonons' mean energy, so the Huang–Rhys factor is a lower bound. This isn't the light of a transition within Cr's own d or f shells, which wasn't calculated. In our tests in GaN, this method's emission peaks were 0.15 to 0.9 eV too low.", "At a charge of +1 at least one starting structure didn't settle, or rearranged the whole cell, and is left out. Where Cr has a partly filled d or f shell, its levels are less sure, since r²SCAN misplaces such a shell. That near the valence-band top, and at so high a charge, (+3/+2) and (+2/+1) may not lie in the gap at all, given the error of the correction for the cell's size.", "With the Fermi level at the valence-band top, the formation energy is 9.38 eV at a charge of −2. By these runs that charge is never stable, and in a larger cell the defect may not keep it.", "N₂ is taken as no richer than at 1000 K and 1 bar, and all else is at 0 K. With the Fermi level less than 0.65 eV above the valence-band top its energy is below zero, so it would form until it had pushed the Fermi level back.", "The size correction reaches 1.9 eV in the first supercell, so the energy at a charge of +3 is less sure. The level (+3/+2) lies inside r²SCAN's own valence band, and would leave the gap if it moved with that edge to HSE06's. The level (+2/+1) lies inside r²SCAN's own valence band, and would leave the gap if it moved with that edge to HSE06's. Only the nearest neighbours are listed, so longer bonds may be left out. HSE06 often makes so wide a gap too narrow, by a few tenths of an eV or, in the widest, by over 2 eV, so levels may lie further from one edge or both than is given, and one just inside the true gap may be missed. The edges' error also passes into the formation energies of charged states, and of those with a shallow or localised carrier."]}, "run_times": {"this_property": ["Our DFT code, r²SCAN single point (4 atoms, 245 k-points): 5 s on 4 vCPUs (AMD EPYC).", "Our DFT code, HSE06 single point (4 atoms, 245 k-points): 9 s on 16 vCPUs (AMD EPYC).", "Our DFT code, r²SCAN single point with band energies (4 atoms, 486 k-points, bands at 4 k-points): 3 s on 4 vCPUs (AMD EPYC).", "Our DFT code, r²SCAN DFPT Γ-point phonons, permittivity and Born charges with their ground state (4 atoms, 486 k-points, 486-point k-mesh for the density and further k-points of its own for the field's response): 17 s on 4 vCPUs (AMD EPYC).", "pydefect, finite-size charge corrections, 42 runs: 2 to 3 s each on 4 vCPUs, summing to 1.7 min.", "Its runs, timed or not, include those on the perfect crystal, and any on an element, but not those behind its hull of competing phases."]}}